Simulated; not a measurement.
{"series": "on β-Si₃N₄(0001) with 6.0 NH₂ and 6.0 NH per nm²: AlL₃ binds at N–H and loses L as HL", "what_changes": "the ligand L", "about": "These values are gathered from the members' own records, and the series may have further members that aren't given here. A pair of members is compared in the methods that have both. The methods disagree on it if two put it in opposite orders, each by more than any stated margin, and it's otherwise too close to tell if one is within that margin. Signs are counted likewise. A percentage is null where the mean size is within the margin. Agreement between methods doesn't show that they're right.", "quantities": [{"quantity": "the barrier from the lowest earlier minimum on the surface to the saddle, in eV", "methods_and_checks": ["Plane-wave PAW DFT on slabs in VASP 6.6.1, with no zero-point terms. A learned potential proposed the structures, r²SCAN+rVV10 converged them, and any other method is a single point on those. This sort of step missed our check against measurements. Against 4 measured apparent activation energies, of silanes with silica's OH and of water with Al–CH₃, with zero-point terms added, r²SCAN+rVV10 was off by 0.27 eV on average (31% of their mean size), and too low in 2. On the same structures the error was 0.26 eV (30%) in HSE06-D3(BJ), 0.28 eV (33%) in rev-vdW-DF2, 0.48 eV (56%) in RPBE. Of 5 differences over 0.3 eV between those cases, r²SCAN+rVV10 had the right sign in 3, and was off by 0.45 eV (55%) on average. One reference was measured in supercritical CO₂, and one is our slope through two measured rates. No barrier of a metal precursor, or on a nitride, was checked. As a rough test of energies, one molecule's ligand exchanges in r²SCAN+rVV10 released this share of a whole cycle's measured heat, which includes the film's condensation: 72% for Al₂O₃. These checks, and any counts of repeated searches, are from calculations in our DFT code, another code. On our DFT code's structures for 81 cases, VASP's barriers and energies differed from that code's by a mean 0.016 eV in r²SCAN+rVV10 (1.4% of their mean size), by 0.009 eV or less in HSE06-D3(BJ) and RPBE (under 1%), and by 0.031 eV in rev-vdW-DF2 (3%). In the 38 quickest of 64 cases that were repeated whole, r²SCAN+rVV10's values differed by a median 0.013 eV (1%). But three of those searches ended with another path or site, and had values up to fourfold, or 1.5 eV, apart. RPBE has no dispersion term, so can put a state that dispersion binds, as it does a large adsorbed molecule, far too high. The methods' agreement is therefore also counted without it. A value “on a cluster” is a hybrid's on the slab, corrected to the named method on a cluster that is cut from it, and so isn't independent of that hybrid's."], "members": [{"member": "Br (monomer)", "note": "Its own record lists a doubt. Its saddle is very loose, or another motion's.", "r²SCAN+rVV10": 1.47, "HSE06-D3(BJ)": 1.47, "rev-vdW-DF2": 1.37, "RPBE": 1.52, "ωB97M-V on a cluster": 1.41}, {"member": "NMe₂ (monomer)", "note": "Its own record lists a doubt. Its largest rise ends at a product far above its lowest.", "r²SCAN+rVV10": 0.59, "HSE06-D3(BJ)": 0.6, "rev-vdW-DF2": 0.53, "RPBE": 0.6, "ωB97M-V on a cluster": 0.73}, {"member": "OMe (monomer)", "note": "Its own record lists a doubt. Its largest rise ends at a product far above its lowest.", "r²SCAN+rVV10": 1.14, "CCSD(T) on a cluster": 1.25, "HSE06-D3(BJ)": 1.15, "rev-vdW-DF2": 1.08, "RPBE": 1.11, "ωB97M-V on a cluster": 1.24}, {"member": "OiPr (monomer)", "note": "Its own record lists a doubt. Its largest rise ends at a product far above its lowest.", "r²SCAN+rVV10": 1.16, "HSE06-D3(BJ)": 1.18, "rev-vdW-DF2": 1.1, "RPBE": 1.17, "ωB97M-V on a cluster": 1.27}, {"member": "iBu", "r²SCAN+rVV10": 1.3, "HSE06-D3(BJ)": 1.33, "rev-vdW-DF2": 1.23, "RPBE": 1.17, "ωB97M-V on a cluster": 1.49}], "agreement": {"margin": 0.03, "all methods but RPBE and ωB97M-V on a cluster and CCSD(T) on a cluster": {"on_each_member's_sign": {"agree": 5, "disagree": 0}, "on_each_pair's_order": {"agree": 9, "disagree": 0, "too_close_to_tell": 1}}, "all methods": {"on_each_member's_sign": {"agree": 5, "disagree": 0}, "on_each_pair's_order": {"agree": 7, "disagree": 1, "too_close_to_tell": 2}}, "HSE06-D3(BJ) against r²SCAN+rVV10": {"on_each_member's_sign": {"agree": 5, "disagree": 0}, "on_each_pair's_order": {"agree": 9, "disagree": 0, "too_close_to_tell": 1}, "mean_difference": 0.014, "mean_absolute_difference_as_percent_of_the_mean_size": 1.2, "mean_absolute_difference_in_changes_between_members_as_percent_of_their_mean_size": 3.6}, "rev-vdW-DF2 against r²SCAN+rVV10": {"on_each_member's_sign": {"agree": 5, "disagree": 0}, "on_each_pair's_order": {"agree": 9, "disagree": 0, "too_close_to_tell": 1}, "mean_difference": -0.07, "mean_absolute_difference_as_percent_of_the_mean_size": 6.2, "mean_absolute_difference_in_changes_between_members_as_percent_of_their_mean_size": 4.7}, "RPBE against r²SCAN+rVV10": {"on_each_member's_sign": {"agree": 5, "disagree": 0}, "on_each_pair's_order": {"agree": 8, "disagree": 0, "too_close_to_tell": 2}, "mean_difference": -0.018, "mean_absolute_difference_as_percent_of_the_mean_size": 4.1, "mean_absolute_difference_in_changes_between_members_as_percent_of_their_mean_size": 20.8}, "ωB97M-V on a cluster against r²SCAN+rVV10": {"on_each_member's_sign": {"agree": 5, "disagree": 0}, "on_each_pair's_order": {"agree": 8, "disagree": 1, "too_close_to_tell": 1}, "mean_difference": 0.096, "mean_absolute_difference_as_percent_of_the_mean_size": 10.6, "mean_absolute_difference_in_changes_between_members_as_percent_of_their_mean_size": 28.1}}}, {"quantity": "the largest rise on the whole way from the reactants to the products, any desorption included, in eV", "methods_and_checks": ["Plane-wave PAW DFT on slabs in VASP 6.6.1, with no zero-point terms. A learned potential proposed the structures, r²SCAN+rVV10 converged them, and any other method is a single point on those. This sort of step missed our check against measurements. Against 4 measured apparent activation energies, of silanes with silica's OH and of water with Al–CH₃, with zero-point terms added, r²SCAN+rVV10 was off by 0.27 eV on average (31% of their mean size), and too low in 2. On the same structures the error was 0.26 eV (30%) in HSE06-D3(BJ), 0.28 eV (33%) in rev-vdW-DF2, 0.48 eV (56%) in RPBE. Of 5 differences over 0.3 eV between those cases, r²SCAN+rVV10 had the right sign in 3, and was off by 0.45 eV (55%) on average. One reference was measured in supercritical CO₂, and one is our slope through two measured rates. No barrier of a metal precursor, or on a nitride, was checked. As a rough test of energies, one molecule's ligand exchanges in r²SCAN+rVV10 released this share of a whole cycle's measured heat, which includes the film's condensation: 72% for Al₂O₃. These checks, and any counts of repeated searches, are from calculations in our DFT code, another code. On our DFT code's structures for 81 cases, VASP's barriers and energies differed from that code's by a mean 0.016 eV in r²SCAN+rVV10 (1.4% of their mean size), by 0.009 eV or less in HSE06-D3(BJ) and RPBE (under 1%), and by 0.031 eV in rev-vdW-DF2 (3%). In the 38 quickest of 64 cases that were repeated whole, r²SCAN+rVV10's values differed by a median 0.013 eV (1%). But three of those searches ended with another path or site, and had values up to fourfold, or 1.5 eV, apart. RPBE has no dispersion term, so can put a state that dispersion binds, as it does a large adsorbed molecule, far too high. The methods' agreement is therefore also counted without it. A value “on a cluster” is a hybrid's on the slab, corrected to the named method on a cluster that is cut from it, and so isn't independent of that hybrid's."], "members": [{"member": "Br (monomer)", "note": "Its own record lists a doubt.", "r²SCAN+rVV10": 1.82, "HSE06-D3(BJ)": 1.85, "rev-vdW-DF2": 1.69, "RPBE": 1.52, "ωB97M-V on a cluster": 1.74}, {"member": "NMe₂ (monomer)", "note": "Its own record lists a doubt. Its largest rise ends at a product far above its lowest.", "r²SCAN+rVV10": 1.62, "HSE06-D3(BJ)": 1.51, "rev-vdW-DF2": 1.44, "RPBE": 0.86, "ωB97M-V on a cluster": 1.56}, {"member": "OMe (monomer)", "note": "Its own record lists a doubt. Its largest rise ends at a product far above its lowest.", "r²SCAN+rVV10": 2.1, "CCSD(T) on a cluster": 1.99, "HSE06-D3(BJ)": 1.98, "rev-vdW-DF2": 1.9, "RPBE": 1.26, "ωB97M-V on a cluster": 1.99}, {"member": "OiPr (monomer)", "note": "Its own record lists a doubt. Its largest rise ends at a product far above its lowest.", "r²SCAN+rVV10": 2.35, "HSE06-D3(BJ)": 2.24, "rev-vdW-DF2": 2.14, "RPBE": 1.17, "ωB97M-V on a cluster": 2.27}, {"member": "iBu", "r²SCAN+rVV10": 1.3, "HSE06-D3(BJ)": 1.33, "rev-vdW-DF2": 1.23, "RPBE": 1.27, "ωB97M-V on a cluster": 1.49}], "agreement": {"margin": 0.03, "all methods but RPBE and ωB97M-V on a cluster and CCSD(T) on a cluster": {"on_each_member's_sign": {"agree": 5, "disagree": 0}, "on_each_pair's_order": {"agree": 10, "disagree": 0}}, "all methods": {"on_each_member's_sign": {"agree": 5, "disagree": 0}, "on_each_pair's_order": {"agree": 4, "disagree": 5, "too_close_to_tell": 1}}, "HSE06-D3(BJ) against r²SCAN+rVV10": {"on_each_member's_sign": {"agree": 5, "disagree": 0}, "on_each_pair's_order": {"agree": 10, "disagree": 0}, "mean_difference": -0.056, "mean_absolute_difference_as_percent_of_the_mean_size": 4.4, "mean_absolute_difference_in_changes_between_members_as_percent_of_their_mean_size": 17.1}, "rev-vdW-DF2 against r²SCAN+rVV10": {"on_each_member's_sign": {"agree": 5, "disagree": 0}, "on_each_pair's_order": {"agree": 10, "disagree": 0}, "mean_difference": -0.158, "mean_absolute_difference_as_percent_of_the_mean_size": 8.6, "mean_absolute_difference_in_changes_between_members_as_percent_of_their_mean_size": 13.6}, "RPBE against r²SCAN+rVV10": {"on_each_member's_sign": {"agree": 5, "disagree": 0}, "on_each_pair's_order": {"agree": 4, "disagree": 5, "too_close_to_tell": 1}, "mean_difference": -0.622, "mean_absolute_difference_as_percent_of_the_mean_size": 33.8, "mean_absolute_difference_in_changes_between_members_as_percent_of_their_mean_size": 110.1}, "ωB97M-V on a cluster against r²SCAN+rVV10": {"on_each_member's_sign": {"agree": 5, "disagree": 0}, "on_each_pair's_order": {"agree": 10, "disagree": 0}, "mean_difference": -0.028, "mean_absolute_difference_as_percent_of_the_mean_size": 5.7, "mean_absolute_difference_in_changes_between_members_as_percent_of_their_mean_size": 24.0}}}, {"quantity": "the saddle's energy from the gas, in eV", "methods_and_checks": ["Plane-wave PAW DFT on slabs in VASP 6.6.1, with no zero-point terms. A learned potential proposed the structures, r²SCAN+rVV10 converged them, and any other method is a single point on those. This sort of step missed our check against measurements. Against 4 measured apparent activation energies, of silanes with silica's OH and of water with Al–CH₃, with zero-point terms added, r²SCAN+rVV10 was off by 0.27 eV on average (31% of their mean size), and too low in 2. On the same structures the error was 0.26 eV (30%) in HSE06-D3(BJ), 0.28 eV (33%) in rev-vdW-DF2, 0.48 eV (56%) in RPBE. Of 5 differences over 0.3 eV between those cases, r²SCAN+rVV10 had the right sign in 3, and was off by 0.45 eV (55%) on average. One reference was measured in supercritical CO₂, and one is our slope through two measured rates. No barrier of a metal precursor, or on a nitride, was checked. As a rough test of energies, one molecule's ligand exchanges in r²SCAN+rVV10 released this share of a whole cycle's measured heat, which includes the film's condensation: 72% for Al₂O₃. These checks, and any counts of repeated searches, are from calculations in our DFT code, another code. On our DFT code's structures for 81 cases, VASP's barriers and energies differed from that code's by a mean 0.016 eV in r²SCAN+rVV10 (1.4% of their mean size), by 0.009 eV or less in HSE06-D3(BJ) and RPBE (under 1%), and by 0.031 eV in rev-vdW-DF2 (3%). In the 38 quickest of 64 cases that were repeated whole, r²SCAN+rVV10's values differed by a median 0.013 eV (1%). But three of those searches ended with another path or site, and had values up to fourfold, or 1.5 eV, apart. RPBE has no dispersion term, so can put a state that dispersion binds, as it does a large adsorbed molecule, far too high. The methods' agreement is therefore also counted without it. A value “on a cluster” is a hybrid's on the slab, corrected to the named method on a cluster that is cut from it, and so isn't independent of that hybrid's."], "members": [{"member": "Br (monomer)", "note": "Its own record lists a doubt. Its saddle is very loose, or another motion's.", "r²SCAN+rVV10": -0.91, "HSE06-D3(BJ)": -1.12, "rev-vdW-DF2": -0.81, "RPBE": 0.33, "ωB97M-V on a cluster": -1.09}, {"member": "NMe₂ (monomer)", "note": "Its own record lists a doubt. Its largest rise ends at a product far above its lowest.", "r²SCAN+rVV10": -0.84, "HSE06-D3(BJ)": -0.86, "rev-vdW-DF2": -0.69, "RPBE": 0.86, "ωB97M-V on a cluster": -0.71}, {"member": "OMe (monomer)", "note": "Its own record lists a doubt. Its largest rise ends at a product far above its lowest.", "r²SCAN+rVV10": -1.0, "CCSD(T) on a cluster": -0.88, "HSE06-D3(BJ)": -1.0, "rev-vdW-DF2": -0.85, "RPBE": 0.23, "ωB97M-V on a cluster": -0.88}, {"member": "OiPr (monomer)", "note": "Its own record lists a doubt. Its largest rise ends at a product far above its lowest.", "r²SCAN+rVV10": -1.22, "HSE06-D3(BJ)": -1.23, "rev-vdW-DF2": -1.04, "RPBE": 0.61, "ωB97M-V on a cluster": -1.12}, {"member": "iBu", "r²SCAN+rVV10": -0.52, "HSE06-D3(BJ)": -0.53, "rev-vdW-DF2": -0.36, "RPBE": 1.27, "ωB97M-V on a cluster": -0.36}], "agreement": {"margin": 0.03, "all methods but RPBE and ωB97M-V on a cluster and CCSD(T) on a cluster": {"on_each_member's_sign": {"agree": 5, "disagree": 0}, "on_each_pair's_order": {"agree": 9, "disagree": 1}}, "all methods": {"on_each_member's_sign": {"agree": 0, "disagree": 5}, "on_each_pair's_order": {"agree": 7, "disagree": 3}}, "HSE06-D3(BJ) against r²SCAN+rVV10": {"on_each_member's_sign": {"agree": 5, "disagree": 0}, "on_each_pair's_order": {"agree": 9, "disagree": 1}, "mean_difference": -0.05, "mean_absolute_difference_as_percent_of_the_mean_size": 5.6, "mean_absolute_difference_in_changes_between_members_as_percent_of_their_mean_size": 27.6}, "rev-vdW-DF2 against r²SCAN+rVV10": {"on_each_member's_sign": {"agree": 5, "disagree": 0}, "on_each_pair's_order": {"agree": 10, "disagree": 0}, "mean_difference": 0.148, "mean_absolute_difference_as_percent_of_the_mean_size": 16.5, "mean_absolute_difference_in_changes_between_members_as_percent_of_their_mean_size": 10.9}, "RPBE against r²SCAN+rVV10": {"on_each_member's_sign": {"agree": 0, "disagree": 5}, "on_each_pair's_order": {"agree": 8, "disagree": 2}, "mean_difference": 1.56, "mean_absolute_difference_as_percent_of_the_mean_size": 173.5, "mean_absolute_difference_in_changes_between_members_as_percent_of_their_mean_size": 112.2}, "ωB97M-V on a cluster against r²SCAN+rVV10": {"on_each_member's_sign": {"agree": 5, "disagree": 0}, "on_each_pair's_order": {"agree": 8, "disagree": 1, "too_close_to_tell": 1}, "mean_difference": 0.066, "mean_absolute_difference_as_percent_of_the_mean_size": 15.4, "mean_absolute_difference_in_changes_between_members_as_percent_of_their_mean_size": 45.5}}}, {"quantity": "the adsorption energy, in eV", "methods_and_checks": ["Plane-wave PAW DFT on slabs in VASP 6.6.1, with no zero-point terms. A learned potential proposed the structures, r²SCAN+rVV10 converged them, and any other method is a single point on those. This sort of step missed our check against measurements. Against 4 measured apparent activation energies, of silanes with silica's OH and of water with Al–CH₃, with zero-point terms added, r²SCAN+rVV10 was off by 0.27 eV on average (31% of their mean size), and too low in 2. On the same structures the error was 0.26 eV (30%) in HSE06-D3(BJ), 0.28 eV (33%) in rev-vdW-DF2, 0.48 eV (56%) in RPBE. Of 5 differences over 0.3 eV between those cases, r²SCAN+rVV10 had the right sign in 3, and was off by 0.45 eV (55%) on average. One reference was measured in supercritical CO₂, and one is our slope through two measured rates. No barrier of a metal precursor, or on a nitride, was checked. As a rough test of energies, one molecule's ligand exchanges in r²SCAN+rVV10 released this share of a whole cycle's measured heat, which includes the film's condensation: 72% for Al₂O₃. These checks, and any counts of repeated searches, are from calculations in our DFT code, another code. On our DFT code's structures for 81 cases, VASP's barriers and energies differed from that code's by a mean 0.016 eV in r²SCAN+rVV10 (1.4% of their mean size), by 0.009 eV or less in HSE06-D3(BJ) and RPBE (under 1%), and by 0.031 eV in rev-vdW-DF2 (3%). In the 38 quickest of 64 cases that were repeated whole, r²SCAN+rVV10's values differed by a median 0.013 eV (1%). But three of those searches ended with another path or site, and had values up to fourfold, or 1.5 eV, apart. RPBE has no dispersion term, so can put a state that dispersion binds, as it does a large adsorbed molecule, far too high. The methods' agreement is therefore also counted without it. A value “on a cluster” is a hybrid's on the slab, corrected to the named method on a cluster that is cut from it, and so isn't independent of that hybrid's."], "members": [{"member": "Br (monomer)", "note": "Its own record lists a doubt.", "r²SCAN+rVV10": -2.38, "HSE06-D3(BJ)": -2.59, "rev-vdW-DF2": -2.19, "RPBE": -1.18, "ωB97M-V on a cluster": -2.5}, {"member": "NMe₂ (monomer)", "note": "Its own record lists a doubt. Its largest rise ends at a product far above its lowest.", "r²SCAN+rVV10": -1.43, "HSE06-D3(BJ)": -1.46, "rev-vdW-DF2": -1.22, "RPBE": 0.26, "ωB97M-V on a cluster": -1.45}, {"member": "OMe (monomer)", "note": "Its own record lists a doubt. Its largest rise ends at a product far above its lowest.", "r²SCAN+rVV10": -2.14, "CCSD(T) on a cluster": -2.12, "HSE06-D3(BJ)": -2.15, "rev-vdW-DF2": -1.92, "RPBE": -0.88, "ωB97M-V on a cluster": -2.12}, {"member": "OiPr (monomer)", "note": "Its own record lists a doubt. Its largest rise ends at a product far above its lowest.", "r²SCAN+rVV10": -2.38, "HSE06-D3(BJ)": -2.42, "rev-vdW-DF2": -2.13, "RPBE": -0.56, "ωB97M-V on a cluster": -2.4}, {"member": "iBu", "r²SCAN+rVV10": -1.82, "HSE06-D3(BJ)": -1.87, "rev-vdW-DF2": -1.59, "RPBE": 0.09, "ωB97M-V on a cluster": -1.85}], "agreement": {"margin": 0.03, "all methods but RPBE and ωB97M-V on a cluster and CCSD(T) on a cluster": {"on_each_member's_sign": {"agree": 5, "disagree": 0}, "on_each_pair's_order": {"agree": 9, "disagree": 0, "too_close_to_tell": 1}}, "all methods": {"on_each_member's_sign": {"agree": 3, "disagree": 2}, "on_each_pair's_order": {"agree": 8, "disagree": 1, "too_close_to_tell": 1}}, "HSE06-D3(BJ) against r²SCAN+rVV10": {"on_each_member's_sign": {"agree": 5, "disagree": 0}, "on_each_pair's_order": {"agree": 9, "disagree": 0, "too_close_to_tell": 1}, "mean_difference": -0.068, "mean_absolute_difference_as_percent_of_the_mean_size": 3.3, "mean_absolute_difference_in_changes_between_members_as_percent_of_their_mean_size": 17.1}, "rev-vdW-DF2 against r²SCAN+rVV10": {"on_each_member's_sign": {"agree": 5, "disagree": 0}, "on_each_pair's_order": {"agree": 9, "disagree": 0, "too_close_to_tell": 1}, "mean_difference": 0.22, "mean_absolute_difference_as_percent_of_the_mean_size": 10.8, "mean_absolute_difference_in_changes_between_members_as_percent_of_their_mean_size": 5.7}, "RPBE against r²SCAN+rVV10": {"on_each_member's_sign": {"agree": 3, "disagree": 2}, "on_each_pair's_order": {"agree": 8, "disagree": 1, "too_close_to_tell": 1}, "mean_difference": 1.58, "mean_absolute_difference_as_percent_of_the_mean_size": 77.6, "mean_absolute_difference_in_changes_between_members_as_percent_of_their_mean_size": 80.5}, "ωB97M-V on a cluster against r²SCAN+rVV10": {"on_each_member's_sign": {"agree": 5, "disagree": 0}, "on_each_pair's_order": {"agree": 9, "disagree": 0, "too_close_to_tell": 1}, "mean_difference": -0.034, "mean_absolute_difference_as_percent_of_the_mean_size": 2.1, "mean_absolute_difference_in_changes_between_members_as_percent_of_their_mean_size": 11.8}}}, {"quantity": "the reaction energy, in eV", "methods_and_checks": ["Plane-wave PAW DFT on slabs in VASP 6.6.1, with no zero-point terms. A learned potential proposed the structures, r²SCAN+rVV10 converged them, and any other method is a single point on those. This sort of step missed our check against measurements. Against 4 measured apparent activation energies, of silanes with silica's OH and of water with Al–CH₃, with zero-point terms added, r²SCAN+rVV10 was off by 0.27 eV on average (31% of their mean size), and too low in 2. On the same structures the error was 0.26 eV (30%) in HSE06-D3(BJ), 0.28 eV (33%) in rev-vdW-DF2, 0.48 eV (56%) in RPBE. Of 5 differences over 0.3 eV between those cases, r²SCAN+rVV10 had the right sign in 3, and was off by 0.45 eV (55%) on average. One reference was measured in supercritical CO₂, and one is our slope through two measured rates. No barrier of a metal precursor, or on a nitride, was checked. As a rough test of energies, one molecule's ligand exchanges in r²SCAN+rVV10 released this share of a whole cycle's measured heat, which includes the film's condensation: 72% for Al₂O₃. These checks, and any counts of repeated searches, are from calculations in our DFT code, another code. On our DFT code's structures for 81 cases, VASP's barriers and energies differed from that code's by a mean 0.016 eV in r²SCAN+rVV10 (1.4% of their mean size), by 0.009 eV or less in HSE06-D3(BJ) and RPBE (under 1%), and by 0.031 eV in rev-vdW-DF2 (3%). In the 38 quickest of 64 cases that were repeated whole, r²SCAN+rVV10's values differed by a median 0.013 eV (1%). But three of those searches ended with another path or site, and had values up to fourfold, or 1.5 eV, apart. RPBE has no dispersion term, so can put a state that dispersion binds, as it does a large adsorbed molecule, far too high. The methods' agreement is therefore also counted without it. A value “on a cluster” is a hybrid's on the slab, corrected to the named method on a cluster that is cut from it, and so isn't independent of that hybrid's."], "members": [{"member": "Br (monomer)", "note": "Its own record lists a doubt.", "r²SCAN+rVV10": -0.79, "HSE06-D3(BJ)": -1.06, "rev-vdW-DF2": -0.71, "RPBE": 0.14}, {"member": "NMe₂ (monomer)", "note": "Its own record lists a doubt. Its largest rise ends at a product far above its lowest.", "r²SCAN+rVV10": -1.07, "HSE06-D3(BJ)": -1.16, "rev-vdW-DF2": -0.94, "RPBE": 0.05}, {"member": "OMe (monomer)", "note": "Its own record lists a doubt. Its largest rise ends at a product far above its lowest.", "r²SCAN+rVV10": -1.32, "HSE06-D3(BJ)": -1.39, "rev-vdW-DF2": -1.14, "RPBE": -0.05}, {"member": "OiPr (monomer)", "note": "Its own record lists a doubt. Its largest rise ends at a product far above its lowest.", "r²SCAN+rVV10": -1.23, "HSE06-D3(BJ)": -1.34, "rev-vdW-DF2": -1.07, "RPBE": 0.36}, {"member": "iBu", "note": "In RPBE another of its products lies lower.", "r²SCAN+rVV10": -1.88, "HSE06-D3(BJ)": -1.89, "rev-vdW-DF2": -1.7, "RPBE": -0.77}], "agreement": {"margin": 0.03, "all methods but RPBE": {"on_each_member's_sign": {"agree": 5, "disagree": 0}, "on_each_pair's_order": {"agree": 10, "disagree": 0}}, "all methods": {"on_each_member's_sign": {"agree": 2, "disagree": 3}, "on_each_pair's_order": {"agree": 8, "disagree": 2}}, "HSE06-D3(BJ) against r²SCAN+rVV10": {"on_each_member's_sign": {"agree": 5, "disagree": 0}, "on_each_pair's_order": {"agree": 10, "disagree": 0}, "mean_difference": -0.11, "mean_absolute_difference_as_percent_of_the_mean_size": 8.7, "mean_absolute_difference_in_changes_between_members_as_percent_of_their_mean_size": 23.0}, "rev-vdW-DF2 against r²SCAN+rVV10": {"on_each_member's_sign": {"agree": 5, "disagree": 0}, "on_each_pair's_order": {"agree": 10, "disagree": 0}, "mean_difference": 0.146, "mean_absolute_difference_as_percent_of_the_mean_size": 11.6, "mean_absolute_difference_in_changes_between_members_as_percent_of_their_mean_size": 10.3}, "RPBE against r²SCAN+rVV10": {"on_each_member's_sign": {"agree": 2, "disagree": 3}, "on_each_pair's_order": {"agree": 8, "disagree": 2}, "mean_difference": 1.2, "mean_absolute_difference_as_percent_of_the_mean_size": 95.7, "mean_absolute_difference_in_changes_between_members_as_percent_of_their_mean_size": 60.9}}}]}